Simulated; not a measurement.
{"formula": "Ca3Ni6PdPt2", "space_group": "R-3m", "property": "magnetocrystalline anisotropy and orbital moments", "method": {"name": "r²SCAN with spin–orbit coupling, in the projected form, by second variation, summed by tetrahedra, without the spins' canting", "program": "dft", "known_error": "On 20 ferromagnetic metals in our tests, given their measured structures and orders, it had the measured easy direction for 16 and the anisotropy constant within a factor of two for 10, but another order can reverse its sign. r²SCAN has no unique form for spins that can tilt. On 60 random magnets with small cells, in the DFT code but with smearing, older PAW data and coarser k-meshes, the spin–orbit part in its multicollinear form, which we trust less, differed from the projected form's by a median of 21%, and had the other sign for 6."}, "notes": ["With so heavy an element, second variation can be a third off a self-consistent result.", "The anisotropy is for 0 K, and includes the dipolar energy. We haven't tested the orbital moments against measurements.", "An element's sites are numbered as they come in the structure.", "The remaining notes are on the crystal's structure and ground state.", "r²SCAN can give a metal moments that are too large, or that the real one lacks, and can choose the wrong order."], "caution": "The crystal's structure or ground state is in some doubt; see the notes after the results.", "values": {"anisotropy_constant_MJ_per_m3": 1.06, "anisotropy_energy_meV_per_magnetic_atom": 0.21, "easy_axis": "c", "direction_is_clear_of_the_k_point_error": true, "spin_magnetisation_T": 0.19, "orbital_moments_μB": {"spins along c": {"Ca1": -0.002, "Ni": 0.042, "Pd": 0.006, "Pt": 0.036}, "spins along a": {"Ca1": 0.001, "Ni": 0.032, "Pd": 0.007, "Pt": 0.059}}}, "structure": {"cell": {"a": 5.055, "c": 25.499}, "sites": [["Ca", "3a", 0, 0, 0], ["Ca", "6c", 0, 0, 0.1391], ["Ni", "18h", 0.1662, 0.8338, 0.2516], ["Pd", "3b", 0, 0, 0.5], ["Pt", "6c", 0, 0, 0.3322]], "relaxed_in": "r²SCAN", "starting_structure": "a calculated one from the Open Quantum Materials Database"}, "ground_state": {"method": "r²SCAN", "program": "dft", "energy_above_hull_meV_per_atom": 112, "magnetic_order": "ferromagnetic", "kind_of_order_is_decided_in_this_method": false}, "notes_on_the_results": {"notes": ["Spin–orbit coupling is added to the collinear state by second variation. In r²SCAN the spin moments within atomic spheres are Ca2 −0.05, Ni 0.57, Pd 0.05, Pt 0.17 μB.", "The easy axis is c. Spins at right angles to it, along a, cost 0.207 meV per magnetic atom more, so K = 1.06 MJ/m³, to within about 0.04 from the k-points and how they are summed.", "In meV per magnetic atom, the energy along a less that along c is made of +0.210 from spin–orbit coupling in second variation with smearing, −0.001 from removing the smearing and −0.002 from the dipolar fields between the atoms (without a sample's shape). Half the change in each element's spin–orbit energy is Ca +0.000, Ni −0.009, Pd +0.004, Pt +0.209. That splits what two elements cause together equally between them, and would add up to the first part if second order were exact.", "Orbital moments are means over a site's atoms, projected on orthogonalised (Löwdin) atomic orbitals, in second variation, and positive where parallel to the atom's spin.", "The anisotropy field 2|K|/M would be 13.6 T and the hardness 5.91, but no field, magnetic hardness or energy product is given as a value where μ₀M is under 0.2 T.", "The dipolar part is summed over the spin density of the run without spin–orbit coupling. It leaves out each atom's field on itself, taking an atom to be all the points that lie nearest to it.", "In its projected form, r²SCAN sees the spin density only along the direction that is being tested, so a tilt of the spins away from that direction has no exchange field. Symmetry lets the spins cant when they lie along some of these directions. The projected form leaves out the energy of that canting, which can exceed the whole anisotropy, and reverse its sign.", "The finest k-mesh has 6,912 points. The directions' energies are summed on it by tetrahedra, which have no smearing but converge more slowly with the k-mesh. The density, the spin and orbital moments and the elements' shares have a Gaussian smearing of 0.1 eV. The PAW data and the cutoff, of 627 eV, are the defaults of the DFT code.", "The remaining notes are on the crystal's structure and ground state.", "The magnetic order is undecided, since the lowest states are too close to rank with confidence."]}, "run_times": {"this_property": ["r²SCAN single point (12 atoms, 256 k-points, spin-polarised): 90 s on 4 vCPUs (Intel Xeon).", "NumPy and SciPy, dipolar sum over the spin density: 10 s on 4 vCPUs (Intel Xeon).", "r²SCAN single point with force-theorem magnetic anisotropy, continued from the converged state, 2 runs (12 atoms, 256 k-points, spin-polarised): 11 min (2,048-point k-mesh for the non-self-consistent bands) and 26 min (6,912-point k-mesh for the non-self-consistent bands) on 4 vCPUs (Intel Xeon).", "Together these used 2.6 vCPU-hours."]}}